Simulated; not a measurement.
{"formula": "InCrWO6", "space_group": "P-31c", "property": "dielectric response", "method": {"name": "r²SCAN+U (U = 1 eV on Cr and 3 eV on W) finite displacements for the vibrations and the Born charges, by forces and Berry phases, and HSE06 perturbation theory for the electronic permittivity, at 0 K, in its magnetic order", "program": "dft", "known_error": "In our tests of this method on magnetic insulators in which HSE06 gave a value, most of them with a U, the electronic permittivity was typically 5% from the measured one (12 crystals, whose mean errors reached 10%), and the static one typically 7% (15, many measured at room temperature, whose mean errors reached 21%)."}, "notes": ["Perturbation theory here doesn't take r²SCAN with spin, so the electronic permittivity is HSE06's, on the same structure.", "The indices and the reflectance, at normal incidence, hold well below the gap and above the vibrations, and the polarisability is by Clausius and Mossotti's relation. A single permittivity is a mean over directions, and the single index and the reflectance follow from the mean electronic permittivity. The principal indices are listed lowest first, and the birefringence is their spread.", "Tensors have x along a and y in the plane of a and b, and a Born tensor is that of the atom at its site's listed position, with a row for each direction of the field.", "The listed frequencies are harmonic, at Γ and transverse, with each degenerate set given once. Stability away from Γ wasn't calculated.", "The values leave out spin–orbit coupling.", "The remaining notes are on the crystal's structure and ground state.", "In our tests on oxides, the gap in r²SCAN with a U missed measured ones by 0.5 eV on average, and was about as often too wide as too narrow.", "r²SCAN+U can choose the wrong magnetic order, or give one to a crystal that really has none."], "structure": {"cell": {"a": 5.061, "c": 9.218}, "sites": [["In", "2b", 0, 0, 0], ["Cr", "2c", "1/3", "2/3", 0.25], ["W", "2d", "2/3", "1/3", 0.25], ["O", "12i", 0.0097, 0.358, 0.6356]], "relaxed_in": "r²SCAN+U (U = 1 eV on Cr and 3 eV on W)", "starting_structure": "a calculated one from the Alexandria database"}, "values": {"static_permittivity": 21.1, "electronic_permittivity": 4.8, "ionic_permittivity": 16.3, "refractive_index": 2.19, "principal_refractive_indices": [2.037, 2.265, 2.265], "birefringence": 0.228, "reflectance_below_the_gap": 0.139, "electronic_polarisability_Å3_per_formula_unit": 13.6, "static_permittivity_tensor": [[21.8, 0, 0], [0, 21.8, 0], [0, 0, 19.7]], "electronic_permittivity_tensor": [[5.13, 0, 0], [0, 5.13, 0], [0, 0, 4.15]], "born_charges_e": [{"site": "In", "mean": 4.12, "tensor": [[3.86, -0.51, 0], [0.51, 3.86, 0], [0, 0, 4.65]]}, {"site": "Cr", "mean": 2.91, "tensor": [[3.63, 0, 0], [0, 3.63, 0], [0, 0, 1.48]]}, {"site": "W", "mean": 7.73, "tensor": [[8.66, 0, 0], [0, 8.66, 0], [0, 0, 5.86]]}, {"site": "O", "mean": -2.46, "tensor": [[-2.72, -0.82, 0.01], [-0.68, -2.66, -1.03], [-0.06, -1.07, -2.0]]}], "infrared_active_frequencies_cm-1": [133, 133, 174, 186, 221, 285, 322, 363, 450, 491, 502, 574, 628, 645], "permittivity_that_each_adds": [3.99, 2.17, 0.29, 0.75, 0.81, 3.36, 0.0, 0.48, 2.69, 0.07, 0.43, 0.85, 0.38, 0.03], "other_optical_frequencies_cm-1": [102, 128, 192, 203, 246, 301, 342, 372, 386, 411, 458, 484, 506, 585, 595, 599, 616, 748, 809, 813], "highest_polar_longitudinal_frequency_cm-1": 769}, "ground_state": {"method": "r²SCAN+U", "program": "dft", "energy_above_hull_meV_per_atom": 10, "magnetic_order": "antiferromagnetic"}, "notes_on_the_results": {"notes": ["Of the 16.3 that the ions add to the mean permittivity, 3.99 comes from the vibration at 133 cm⁻¹ (kinetic energy 38% Cr, 31% O, 17% In and 13% W), 3.36 from that at 285 cm⁻¹ (59% O, 25% W and 11% In) and 2.69 from that at 450 cm⁻¹ (82% O and 17% Cr). The polar vibrations' mean frequency, weighted by what each adds and taken over inverse squares, is 188 cm⁻¹.", "The lowest optical vibration's kinetic energy is 60% W, 24% O and 16% Cr, and the highest one's 100% O.", "The structure's symmetry forbids piezoelectricity.", "For comparison, the crystal was relaxed again and calculated wholly in PBEsol, with a U of 2.8 eV on Cr and 6.2 eV on W. Its volume there is 0.3% smaller. Its gap on the k-mesh is then 1.96 eV. That gives a mean electronic permittivity of 5.63 and a static one of 21.6, with the lowest vibration at 100 cm⁻¹. That relaxation, and any run in PBEsol with phonons or Berry phases, count in this record's times, but not in its values."]}, "run_times": {"this_property": ["r²SCAN+U finite-difference Γ-point phonons with their ground state (18 atoms, 75 k-points, spin-polarised): 3.0 min on 16 vCPUs (AMD EPYC).", "r²SCAN+U single point with Berry-phase polarisation (18 atoms, 144 k-points, spin-polarised): 38 s on 4 vCPUs (AMD EPYC).", "r²SCAN+U single point with Berry-phase polarisation, 9 runs (18 atoms, 144 k-points, spin-polarised): 25 to 34 s each on 16 vCPUs (AMD EPYC), summing to 4.2 min.", "HSE06 single point (18 atoms, 32 k-points, spin-polarised): 48 s on 16 vCPUs (AMD EPYC).", "HSE06 DFPT permittivity and Born charges with their ground state (18 atoms, 32 k-points, further k-points of its own for the field's response, spin-polarised): 3.6 min on 32 vCPUs (AMD EPYC).", "PBEsol+U single point, 2 runs (18 atoms, spin-polarised): 16 s (48 k-points) and 32 s (256 k-points) on 4 vCPUs (AMD EPYC).", "PBEsol+U relaxation (18 atoms, 48 k-points, spin-polarised, 5 steps): 23 s on 4 vCPUs (AMD EPYC).", "PBEsol+U single point with band energies, 3 runs (18 atoms, 256 k-points, spin-polarised): from 18 s (bands at 25 k-points) to 24 s (bands at 63 k-points) on 16 vCPUs (AMD EPYC), summing to 64 s.", "PBEsol+U DFPT Γ-point phonons, permittivity and Born charges with their ground state (18 atoms, 75 k-points, further k-points of its own for the field's response, spin-polarised): 91 s on 16 vCPUs (AMD EPYC).", "Together these used 4.9 vCPU-hours."]}}